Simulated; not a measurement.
{"formula": "Zn2FeTaO6", "space_group": "P2_1/m", "property": "orbital make-up of the electronic states", "method": {"name": "r²SCAN+U (U = 2.5 eV on Fe), with Löwdin's projections of the states", "program": "our DFT code", "known_error": "In our tests on eleven compounds of Cr to Ni, VASP's U, which acts on other orbitals than our DFT code's, gave the d states 1 to 9 points more of the valence edge, in one made the lowest empty state another band's, and moved the d states' centre up by up to 0.4 eV and the anion's p down by up to 0.6 in the five where those were compared, while another choice of orbitals often changes a share by 10 to 60% of itself."}, "notes": ["Our DFT code projects the states on free atoms' orbitals, made orthogonal by Löwdin's method, and our own script averages over energy, so counts and shares are approximate.", "A shell's centre is the mean energy of the middle 80% of its filled states, over all its element's atoms, and its marks are the means around their 10% and 90% points. Its count includes its share of the bonds, so a formally empty shell has one too.", "What a shell has below the lowest energy that is counted, as in the 2s bands of N, O and F, is left out, so its count can be short.", "In our tests against measurement (in arXiv:1505.05245 and arXiv:2007.11150), r²SCAN put the d states of Zn and Cd 1.6 to 3.2 eV too high.", "Energies are from the valence-band top, and states are counted down to −12 eV, or −17 for Zn 3d. A shell may have gaps between its marks, so its centre is a mean and needn't be a level. Weight in a distant band can pull a mark far out, and the centre too.", "The U lowers the filled states of the shell that it acts on and raises the empty ones, so these figures depend on its size.", "The shares of the highest filled and the lowest empty state are means over any states that are degenerate with them. Those within 0.3 eV can differ, since a flatter band nearby can outweigh that state.", "The rest of the states lies in shells that aren't named, such as most elements' outer s, or in no orbital, as between the atoms. Most metals' empty p shells aren't projected on, so their neighbours' counts and shares take in part of that weight.", "These states are calculated without spin–orbit coupling, which would split Ta 5d.", "The remaining notes are on the crystal's structure and ground state.", "In our tests on oxides, the gap in r²SCAN with a U missed measured ones by 0.5 eV on average, and was about as often too wide as too narrow.", "r²SCAN+U can choose the wrong magnetic order, or give one to a crystal that really has none."], "values": {"filled_shells": {"Zn 3d": {"electrons_per_atom": 9.9, "centre_eV": -4.78, "lower_mark_eV": -5.7, "upper_mark_eV": -2.8}, "Fe 3d": {"electrons_per_atom": 5.6, "centre_eV": -5.66, "lower_mark_eV": -6.8, "upper_mark_eV": -1.7}, "Ta 5d": {"electrons_per_atom": 2.4, "centre_eV": -4.33, "lower_mark_eV": -6.3, "upper_mark_eV": -1.5}, "O 2p": {"electrons_per_atom": 5.1, "centre_eV": -2.83, "lower_mark_eV": -5.8, "upper_mark_eV": -0.7}}, "shares_within_0.3_eV_of_the_valence_band_top_percent": {"O 2p": 79, "Fe 3d": 13, "Zn 3d": 4, "Ta 5d": 1, "the rest": 3}, "shares_within_0.3_eV_of_the_conduction_band_bottom_percent": {"Fe 3d": 87, "O 2p": 7, "Ta 5d": 4, "the rest": 2}, "shares_of_the_highest_filled_state_percent": {"O 2p": 80, "Fe 3d": 13, "Zn 3d": 3, "Ta 5d": 1, "the rest": 3}, "shares_of_the_lowest_empty_state_percent": {"Fe 3d": 87, "Ta 5d": 7, "O 2p": 3, "the rest": 3}}, "structure": {"cell": {"a": 5.191, "b": 7.609, "c": 5.28, "beta": 90.75}, "sites": [["Zn", "2e", 0.0044, 0.25, 0.4523], ["Zn", "2e", 0.516, 0.25, 0.9819], ["Fe", "2a", 0, 0, 0], ["Ta", "2d", 0.5, 0, 0.5], ["O", "2e", 0.6239, 0.25, 0.5659], ["O", "2e", 0.8852, 0.25, 0.0786], ["O", "4f", 0.1793, 0.0656, 0.6719], ["O", "4f", 0.3337, 0.0646, 0.1788]], "relaxed_in": "r²SCAN+U (U = 2.5 eV on Fe)", "starting_structure": "a calculated one from the Alexandria database"}, "ground_state": {"method": "r²SCAN+U", "program": "our DFT code", "energy_above_hull_meV_per_atom": 85, "magnetic_order": "antiferromagnetic"}, "run_times": {"this_property": ["Our DFT code, r²SCAN+U single point with density of states (40 atoms, 60 k-points, 528-point k-mesh for the density of states, spin-polarised): 2.5 min on 16 vCPUs (AMD EPYC)."]}}